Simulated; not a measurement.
{"formula": "Mn4As3", "space_group": "C2/m", "property": "surface energy and work function", "of": {"face": "(1 0 0)", "terminations": ["Mn, with As at 0.55 Å beneath it as cut", "Mn, with As at 0.46 Å beneath it as cut"]}, "method": {"name": "r²SCAN on a slab", "program": "dft", "known_error": "In our r²SCAN tests on four faces of Fe and Ni, work functions were 0.25 to 1.0 eV too low, and Fe's mean surface energy matched measurement; other magnets' are untested."}, "notes": ["The slab was started in the crystal's magnetic order, and no other was tried at the face.", "The surface stress is rough: in our test on one face of a metal, it went from 0.8 to 1.9 N/m with the mesh and the thickness.", "The moments are sizes, for each element's outermost atoms, however deep those lie. Each is within a sphere whose radius is about 0.4 of its atom's shortest bond, so a change in that bond at the face changes the value by that alone.", "The cut breaks 22.7 Mn–As (2.54 to 2.74 Å) and 11.3 Mn–Mn (2.89 to 3.20 Å) bonds per nm², for the two new faces together.", "The slab's two sides differ, so its energy and stress are their means, and any pair of numbers is in the order of the terminations.", "The slab is bare and stoichiometric. A learned potential (PET-OMat) chose its cut and starting positions, from which r²SCAN relaxed it, with its middle held. A reconstruction may have been missed, and no other thickness was tried.", "The remaining notes are on the crystal's structure and ground state.", "A non-collinear magnetic order, of which none was calculated, may be lower.", "r²SCAN can give a metal moments that are too large, or that the real one lacks, and can choose the wrong order.", "r²SCAN's large moments on Mn made several metals' volumes over 5% too large in our tests."], "caution": "The crystal's structure or ground state is in some doubt; see the notes after the results.", "structure": {"cell": {"a": 13.679, "b": 3.69, "c": 9.554, "beta": 100.82}, "sites": [["Mn", "2a", 0, 0, 0], ["Mn", "2c", 0, 0, 0.5], ["Mn", "4i", 0.2221, 0, 0.1621], ["Mn", "4i", 0.3455, 0, 0.5526], ["Mn", "4i", 0.4343, 0, 0.2703], ["As", "4i", 0.0666, 0, 0.2762], ["As", "4i", 0.1843, 0, 0.6515], ["As", "4i", 0.3628, 0, 0.011]], "relaxed_in": "r²SCAN", "starting_structure": "a calculated one from the Materials Project", "slab": {"atoms": 56, "thickness_A": 13.4, "surface_cell": {"a": 3.69, "b": 19.11, "gamma": 90.0}}}, "values": {"mean_surface_energy_J_per_m2": 1.11, "work_function_eV": [3.98, 3.87], "mean_tensile_surface_stress_averaged_over_directions_N_per_m": -0.4, "outer_atoms_move_out_from_slab_middle_A": [{"Mn": -0.25}, {"Mn": -0.28}], "moment_within_spheres_of_topmost_atoms_μB": [{"Mn": 3.93}, {"Mn": 3.91}], "their_moment_within_spheres_in_the_crystal_μB": [{"Mn": 3.86}, {"Mn": 3.94}]}, "ground_state": {"method": "r²SCAN", "program": "dft", "energy_above_hull_meV_per_atom": 0, "magnetic_order": "antiferromagnetic", "kind_of_order_is_decided_in_this_method": false}, "notes_on_the_results": {"notes": ["Another cut of this face gives 1.19 J/m², as the mean of its two sides.", "The remaining notes are on the crystal's structure and ground state.", "Learned potentials relaxed some other structures of this formula and put them higher, and DFT didn't calculate them, so one may still be lower.", "The magnetic order is undecided, since the lowest states are too close to rank with confidence.", "In its magnetic order, a distortion shifts atoms by up to 0.04 Å, which is averaged out in the structure that is given."]}, "run_times": {"this_property": ["The learned potential PET-OMat, first guess at the structure, which DFT may not use (28 atoms): 12 s on 4 vCPUs (Intel Xeon).", "The learned potential PET-OMat, screening and relaxations of candidate slabs, 3 runs (at most 96 atoms): from 54 s (1 face) to 2.4 min (8 faces) on 16 vCPUs (AMD EPYC), summing to 4.9 min.", "r²SCAN relaxation in a fixed cell, 7 runs (spin-polarised, cell with vacuum): from 14 min (28 atoms, 60 k-points, 5 steps) to 2.0 h (56 atoms, 30 k-points, 5 steps) on 16 vCPUs, summing to 10 h.", "r²SCAN single point, 9 runs (spin-polarised): from 8.3 min (28 atoms, 480 k-points) to 46 min (56 atoms, 64 k-points, cell with vacuum) on 32 vCPUs, summing to 3.4 h.", "r²SCAN single point, 2 runs (spin-polarised, cell with vacuum): 8.9 min (28 atoms, 120 k-points) and 89 min (56 atoms, 45 k-points) on 16 vCPUs.", "Together these used 296 vCPU-hours.", "These runs were for 7 cuts of its faces together."]}}